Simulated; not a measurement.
{"material": "Ir on GaN(000-1)", "family": "contacts to nitride semiconductors", "design": {"semiconductor": "GaN", "face": "(000-1)", "contact": "Ir"}, "name": "Ir on GaN(000-1)", "semiconductor": "GaN", "semiconductor_face": "(000-1)", "contact": "Ir", "contact_structure": "fcc", "contact_space_group": "Fm-3m", "spin": "none, so any magnetic order is left out", "terminating_element": null, "segregated_element": null, "method": "Periodic cells of alternating semiconductor and contact, each with two interfaces and its own orientation of the contact, which takes the strain. The learned potential PET-MAD chose each cell's endings and arrangement. Our DFT code then relaxed all but the semiconductor's middle in r²SCAN (PAW, 480 eV). A barrier joins r²SCAN's Fermi level to the bulk's HSE06 band edges through the electrostatic potential in that middle, with spin–orbit coupling in the valence edge. It is the named face's, and the interface energy is the mean of that face's and the opposite one's. The interface energy is against the bulk semiconductor and the strained contact, whose strain energy is the learned potential's, at the chemical potentials given, which are in the middle of any range that is left free, and against the pure element for any added atoms. That with no reservoir has each cell at the potentials that favour it least, of those that the two crystals allow. A relaxation has settled once its forces are under 0.12 eV/Å and the next step promises under 0.03 eV, or once they are under 0.35 eV/Å and two steps have gained under 0.03 eV.", "check_against_measurements": {"summary": "This method failed its comparison with measurements on such contacts. Against published electron barriers of 13 contacts on GaN and AlN, it was 1.16 eV off (root mean square), though studies of n-type and p-type layers differ by more than that among themselves. Within one study, the difference between two contacts was 1.00 eV off, which is worse than the 0.42 eV of predicting none. AlGaN₂, BN, most compounds and interface energies are unchecked. That comparison came before the search was made to favour stoichiometric faces, and a rerun of most of its cases was still worse than predicting none. The calculated gaps of GaN and AlN are 3.15 and 5.61 eV, against a measured 3.43 (Liu et al., MRS Proceedings) and 6.02 (Physical Review B 82, 075208, 2010). So these values are this method's, and aren't known to be a real contact's.", "properties": {}}, "notes": ["on this polar face the barrier is rough, as the potential's slope in the semiconductor's middle is followed in a straight line to the face", "every interface is clean and at 0 K; the search lets the outer 3 to 4 Å of each crystal mix, which for a reactive metal can take up most or all of the contact, as that may be only 11 Å thick", "the search is short and can miss the lowest arrangement, and the barriers have no image lowering or band bending", "the k-mesh is shifted to leave out the zone's centre, so states at a band's very edge aren't sampled; a negative barrier means that the Fermi level lies in the band, and its size is rough", "VASP supplied the band edges' small steps from the k-mesh to the true extrema, and the spin–orbit shift", "in choosing the cells, any more or less N than a stoichiometric face has was priced at whichever end of the semiconductor's range of chemical potentials favours it least", "the search could add or remove outer atoms, so the element that meets the contact needn't be the one that usually ends this face"], "caution": "Some of these results are doubtful; see the notes after them.", "electron_barrier_eV": 0.66, "hole_barrier_eV": 2.5, "hse06_band_gap_eV": 3.15, "interface_energy_J_per_m2": 1.42, "interface_energy_with_no_reservoir_J_per_m2": 1.95, "values_are": "means over the cells", "cells_without_a_result": 0, "barrier_standard_error_eV": 0.71, "barrier_standard_error_is": "from these cells' scatter", "chemical_potentials_against_the_elements_eV": {"Ga": -0.65, "N": -0.65, "Ir": 0.0}, "cells": [{"contact_face": "(100)", "contact_strains_percent": [2.6, 1.6], "area_angstrom2": 61.6, "formula": "Ga70Ir56N63", "electron_barrier_eV": 0.03, "hole_barrier_eV": 3.12, "interface_energy_J_per_m2": 1.28, "rough_electron_barrier_at_the_opposite_face_eV": 2.15, "k_mesh": [6, 2, 1], "largest_force_eV_per_angstrom": 0.069, "relaxation_settled": true, "thickest_mixed_layer_angstrom": 0.0, "contact_atoms": 56, "contact_atoms_over_3.6_angstrom_from_the_semiconductors": 36, "structure_from_the_learned_potential": {"lattice_angstrom": [[4.783, 2.761, 0.0], [-7.971, 8.284, 0.0], [-3.396, 1.043, 38.832]], "species": ["Ir", "Ir", "Ir", "Ir", "Ir", "Ir", "Ir", "Ir", "Ir", "Ir", "Ir", "Ir", "Ir", "Ir", "Ir", "Ir", "Ga", "Ga", "Ga", "Ga", "Ga", "Ga", "Ga", "N", "N", "N", "N", "N", "N", "N", "Ga", "Ga", "Ga", "Ga", "Ga", "Ga", "Ga", "N", "N", "N", "N", "N", "N", "N", "Ga", "Ga", "Ga", "Ga", "Ga", "Ga", "Ga", "N", "N", "N", "N", "N", "N", "N", "Ga", "Ga", "Ga", "Ga", "Ga", "Ga", "Ga", "N", "N", "N", "N", "N", "N", "N", "Ga", "Ga", "Ga", "Ga", "Ga", "Ga", "Ga", "N", "N", "N", "N", "N", "N", "N", "Ga", "Ga", "Ga", "Ga", "Ga", "Ga", "Ga", "N", "N", "N", "N", "N", "N", "N", "Ga", "Ga", "Ga", "Ga", "Ga", "Ga", "Ga", "N", "N", "N", "N", "N", "N", "N", "Ga", "Ga", "Ga", "Ga", "Ga", "Ga", "Ga", "N", "N", "N", "N", "N", "N", "N", "Ga", "Ga", "Ga", "Ga", "Ga", "Ga", "Ga", "N", "N", "N", "N", "N", "N", "N", "Ga", "Ga", "Ga", "Ga", "Ga", "Ga", "Ga", "Ir", "Ir", "Ir", "Ir", "Ir", "Ir", "Ir", "Ir", "Ir", "Ir", "Ir", "Ir", "Ir", "Ir", "Ir", "Ir", "Ir", "Ir", "Ir", "Ir", "Ir", "Ir", "Ir", "Ir", "Ir", "Ir", "Ir", "Ir", "Ir", "Ir", "Ir", "Ir", "Ir", "Ir", "Ir", "Ir", "Ir", "Ir", "Ir", "Ir"], "cartesian_positions_angstrom": [[-2.486, 7.304, -14.968], [0.301, 2.479, -14.969], [-1.089, 4.895, -14.966], [-3.89, 9.714, -14.97], [-6.286, 8.34, -14.969], [-4.904, 5.915, -14.966], [2.672, 3.838, -14.969], [1.268, 6.254, -14.964], [-3.002, 5.405, -13.217], [-1.6, 2.978, -13.218], [-4.402, 7.832, -13.202], [-0.199, 0.553, -13.203], [2.175, 1.971, -13.17], [-1.988, 9.18, -13.171], [-0.593, 6.776, -13.138], [0.79, 4.381, -13.138], [0.01, 5.524, -10.79], [-1.583, 8.28, -10.771], [1.6, 2.765, -10.77], [4.786, 2.76, -10.736], [-4.779, 8.28, -10.735], [-3.188, 5.514, -10.71], [-1.597, 2.759, -10.712], [-1.588, 6.446, -10.054], [0.01, 3.68, -10.054], [-6.369, 9.196, -10.05], [-3.187, 9.209, -10.051], [3.184, 3.682, -10.044], [-4.781, 6.432, -10.043], [-3.195, 3.673, -10.038], [-1.591, 6.441, -8.103], [0.003, 3.68, -8.103], [-3.187, 9.202, -8.102], [1.595, 0.917, -8.102], [3.186, 3.678, -8.1], [-4.784, 6.438, -8.099], [-3.192, 3.676, -8.096], [4.782, 2.758, -7.46], [-3.188, 5.519, -7.46], [-1.594, 2.758, -7.46], [-4.783, 8.28, -7.46], [1.592, 2.757, -7.459], [-1.596, 8.279, -7.458], [-0.003, 5.518, -7.456], [-4.782, 8.283, -5.51], [-3.187, 5.522, -5.51], [-1.594, 8.283, -5.509], [-1.593, 2.76, -5.51], [-0.0, 5.521, -5.508], [0.0, -0.001, -5.51], [1.594, 2.76, -5.509], [-6.377, 9.202, -4.868], [-4.783, 6.441, -4.868], [-3.189, 9.203, -4.868], [-3.189, 3.68, -4.868], [-1.594, 6.442, -4.867], [3.188, 3.68, -4.868], [0.0, 3.68, -4.867], [-6.377, 9.204, -2.917], [-4.783, 6.443, -2.917], [-3.188, 9.204, -2.917], [-3.188, 3.682, -2.917], [-1.594, 6.443, -2.917], [3.188, 3.682, -2.917], [0.0, 3.682, -2.917], [-4.783, 8.284, -2.277], [-3.188, 5.522, -2.277], [-1.594, 8.284, -2.277], [-1.594, 2.761, -2.277], [0.0, 5.522, -2.277], [0.0, 0.0, -2.277], [1.594, 2.761, -2.277], [-4.783, 8.284, -0.32], [-3.188, 5.522, -0.32], [-1.594, 8.284, -0.32], [-1.594, 2.761, -0.32], [0.0, 5.522, -0.32], [0.0, 0.0, -0.32], [1.594, 2.761, -0.32], [-6.377, 9.204, 0.32], [-4.783, 6.443, 0.32], [-3.188, 9.204, 0.32], [-3.188, 3.682, 0.32], [-1.594, 6.443, 0.32], [3.188, 3.682, 0.32], [0.0, 3.682, 0.32], [-6.377, 9.204, 2.277], [-4.783, 6.443, 2.277], [-3.188, 9.204, 2.277], [-3.188, 3.682, 2.277], [-1.594, 6.443, 2.277], [3.188, 3.682, 2.277], [0.0, 3.682, 2.277], [-4.783, 8.284, 2.917], [-3.188, 5.522, 2.917], [-1.594, 8.284, 2.917], [-1.594, 2.761, 2.917], [0.0, 5.522, 2.917], [0.0, 0.0, 2.917], [1.594, 2.761, 2.917], [-4.781, 8.286, 4.86], [-3.187, 5.526, 4.859], [-1.594, 8.287, 4.86], [-1.591, 2.766, 4.862], [-0.001, 5.524, 4.861], [0.002, 0.003, 4.859], [1.593, 2.764, 4.861], [-6.375, 9.205, 5.515], [-4.782, 6.444, 5.512], [-3.189, 9.208, 5.512], [-3.19, 3.684, 5.506], [-1.594, 6.447, 5.515], [3.188, 3.683, 5.506], [0.002, 3.685, 5.525], [-3.193, 3.685, 7.438], [3.185, 3.682, 7.438], [-4.778, 6.442, 7.447], [-3.191, 9.215, 7.448], [-6.37, 9.201, 7.453], [-1.597, 6.456, 7.452], [0.003, 3.687, 7.469], [-1.604, 2.759, 8.091], [-3.182, 5.518, 8.104], [-0.004, 0.014, 8.105], [-4.772, 8.276, 8.111], [-1.6, 8.303, 8.111], [-0.007, 5.54, 8.12], [1.602, 2.753, 8.122], [-1.625, 2.749, 10.008], [-3.168, 5.506, 10.032], [-0.009, 0.035, 10.034], [-4.743, 8.249, 10.042], [-1.609, 8.345, 10.042], [-0.017, 5.581, 10.054], [1.632, 2.725, 10.056], [-0.007, 3.683, 10.602], [-3.22, 9.264, 10.719], [-1.635, 6.51, 10.711], [-4.751, 6.394, 10.719], [-6.344, 9.144, 10.714], [-3.18, 3.671, 10.739], [3.179, 3.704, 10.74], [-0.02, 3.682, 12.452], [-1.865, 6.861, 12.612], [-6.156, 8.768, 12.616], [-3.414, 9.549, 12.648], [-4.603, 6.086, 12.648], [-3.133, 3.573, 12.695], [3.116, 3.796, 12.696], [-1.611, 9.212, 14.31], [-3.996, 7.819, 14.309], [1.209, 4.388, 14.343], [-1.233, 2.979, 14.354], [-0.196, 6.798, 14.384], [2.594, 1.968, 14.385], [-2.618, 5.395, 14.398], [0.166, 0.573, 14.401], [-0.713, 4.896, 16.224], [0.687, 2.472, 16.226], [-2.122, 7.336, 16.225], [-5.873, 8.313, 16.227], [-3.509, 9.731, 16.253], [-4.492, 5.915, 16.253], [-3.094, 3.491, 16.272], [3.062, 3.871, 16.274], [2.573, 1.949, 18.14], [1.172, 4.369, 18.151], [-0.223, 6.792, 18.141], [-1.61, 9.206, 18.132], [0.194, 0.574, 18.138], [-1.202, 2.998, 18.149], [-2.602, 5.418, 18.138], [-4.0, 7.825, 18.131], [3.076, 3.853, 20.047], [-3.108, 3.515, 20.046], [-4.501, 5.925, 20.044], [-5.893, 8.338, 20.043], [0.684, 2.471, 20.041], [-0.715, 4.898, 20.041], [-2.108, 7.313, 20.043], [-3.501, 9.726, 20.045], [-1.211, 2.995, 21.94], [-2.606, 5.412, 21.934], [-4.0, 7.826, 21.931], [2.577, 1.957, 21.942], [1.18, 4.375, 21.955], [-0.218, 6.79, 21.972], [-1.612, 9.204, 21.97], [0.184, 0.577, 21.958]]}, "structure_relaxed_in_r2scan": {"lattice_angstrom": [[4.783, 2.761, 0.0], [-7.971, 8.284, 0.0], [-3.404, 1.041, 38.789]], "species": ["Ir", "Ir", "Ir", "Ir", "Ir", "Ir", "Ir", "Ir", "Ir", "Ir", "Ir", "Ir", "Ir", "Ir", "Ir", "Ir", "Ga", "Ga", "Ga", "Ga", "Ga", "Ga", "Ga", "N", "N", "N", "N", "N", "N", "N", "Ga", "Ga", "Ga", "Ga", "Ga", "Ga", "Ga", "N", "N", "N", "N", "N", "N", "N", "Ga", "Ga", "Ga", "Ga", "Ga", "Ga", "Ga", "N", "N", "N", "N", "N", "N", "N", "Ga", "Ga", "Ga", "Ga", "Ga", "Ga", "Ga", "N", "N", "N", "N", "N", "N", "N", "Ga", "Ga", "Ga", "Ga", "Ga", "Ga", "Ga", "N", "N", "N", "N", "N", "N", "N", "Ga", "Ga", "Ga", "Ga", "Ga", "Ga", "Ga", "N", "N", "N", "N", "N", "N", "N", "Ga", "Ga", "Ga", "Ga", "Ga", "Ga", "Ga", "N", "N", "N", "N", "N", "N", "N", "Ga", "Ga", "Ga", "Ga", "Ga", "Ga", "Ga", "N", "N", "N", "N", "N", "N", "N", "Ga", "Ga", "Ga", "Ga", "Ga", "Ga", "Ga", "N", "N", "N", "N", "N", "N", "N", "Ga", "Ga", "Ga", "Ga", "Ga", "Ga", "Ga", "Ir", "Ir", "Ir", "Ir", "Ir", "Ir", "Ir", "Ir", "Ir", "Ir", "Ir", "Ir", "Ir", "Ir", "Ir", "Ir", "Ir", "Ir", "Ir", "Ir", "Ir", "Ir", "Ir", "Ir", "Ir", "Ir", "Ir", "Ir", "Ir", "Ir", "Ir", "Ir", "Ir", "Ir", "Ir", "Ir", "Ir", "Ir", "Ir", "Ir"], "cartesian_positions_angstrom": [[-2.477, 7.306, -14.955], [0.311, 2.477, -14.956], [-1.081, 4.897, -14.954], [-3.882, 9.717, -14.958], [-6.277, 8.341, -14.956], [-4.896, 5.913, -14.957], [2.679, 3.838, -14.962], [1.272, 6.255, -14.96], [-2.994, 5.403, -13.209], [-1.596, 2.98, -13.211], [-4.392, 7.83, -13.193], [-0.194, 0.559, -13.193], [2.186, 1.972, -13.168], [-1.979, 9.186, -13.168], [-0.582, 6.778, -13.144], [0.803, 4.381, -13.146], [0.011, 5.53, -10.784], [-1.59, 8.293, -10.759], [1.603, 2.761, -10.762], [4.777, 2.766, -10.726], [-4.783, 8.277, -10.728], [-3.196, 5.516, -10.71], [-1.604, 2.759, -10.711], [-1.594, 6.447, -10.064], [0.002, 3.681, -10.065], [-6.376, 9.196, -10.048], [-3.196, 9.21, -10.049], [3.177, 3.684, -10.039], [-4.786, 6.433, -10.038], [-3.198, 3.676, -10.037], [-1.591, 6.444, -8.11], [0.002, 3.684, -8.111], [-3.189, 9.204, -8.103], [1.594, 0.92, -8.103], [3.184, 3.68, -8.099], [-4.785, 6.44, -8.098], [-3.193, 3.679, -8.099], [4.781, 2.761, -7.453], [-3.186, 5.523, -7.455], [-1.593, 2.763, -7.455], [-4.783, 8.283, -7.453], [1.59, 2.76, -7.453], [-1.597, 8.281, -7.452], [-0.003, 5.52, -7.453], [-4.783, 8.284, -5.509], [-3.188, 5.523, -5.511], [-1.595, 8.283, -5.509], [-1.594, 2.762, -5.511], [-0.001, 5.522, -5.509], [-0.0, -0.0, -5.509], [1.593, 2.761, -5.509], [-6.377, 9.204, -4.86], [-4.783, 6.442, -4.861], [-3.189, 9.204, -4.86], [-3.189, 3.681, -4.862], [-1.594, 6.442, -4.86], [3.188, 3.682, -4.861], [-0.0, 3.682, -4.86], [-6.377, 9.204, -2.917], [-4.783, 6.443, -2.917], [-3.188, 9.204, -2.917], [-3.188, 3.682, -2.917], [-1.594, 6.443, -2.917], [3.188, 3.682, -2.917], [0.0, 3.682, -2.917], [-4.783, 8.284, -2.277], [-3.188, 5.522, -2.277], [-1.594, 8.284, -2.277], [-1.594, 2.761, -2.277], [0.0, 5.522, -2.277], [0.0, 0.0, -2.277], [1.594, 2.761, -2.277], [-4.783, 8.284, -0.32], [-3.188, 5.522, -0.32], [-1.594, 8.284, -0.32], [-1.594, 2.761, -0.32], [0.0, 5.522, -0.32], [0.0, 0.0, -0.32], [1.594, 2.761, -0.32], [-6.377, 9.204, 0.32], [-4.783, 6.443, 0.32], [-3.188, 9.204, 0.32], [-3.188, 3.682, 0.32], [-1.594, 6.443, 0.32], [3.188, 3.682, 0.32], [0.0, 3.682, 0.32], [-6.377, 9.204, 2.277], [-4.783, 6.443, 2.277], [-3.188, 9.204, 2.277], [-3.188, 3.682, 2.277], [-1.594, 6.443, 2.277], [3.188, 3.682, 2.277], [0.0, 3.682, 2.277], [-4.783, 8.284, 2.917], [-3.188, 5.522, 2.917], [-1.594, 8.284, 2.917], [-1.594, 2.761, 2.917], [0.0, 5.522, 2.917], [0.0, 0.0, 2.917], [1.594, 2.761, 2.917], [-4.782, 8.285, 4.859], [-3.187, 5.525, 4.859], [-1.594, 8.286, 4.859], [-1.592, 2.764, 4.862], [-0.002, 5.522, 4.861], [0.001, 0.003, 4.859], [1.592, 2.763, 4.861], [-6.375, 9.205, 5.516], [-4.781, 6.443, 5.511], [-3.189, 9.208, 5.511], [-3.19, 3.683, 5.508], [-1.594, 6.447, 5.516], [3.187, 3.682, 5.508], [0.002, 3.685, 5.528], [-3.194, 3.684, 7.444], [3.184, 3.681, 7.444], [-4.777, 6.441, 7.45], [-3.19, 9.216, 7.45], [-6.37, 9.2, 7.457], [-1.597, 6.456, 7.457], [0.003, 3.687, 7.477], [-1.604, 2.759, 8.089], [-3.181, 5.517, 8.102], [-0.004, 0.015, 8.103], [-4.77, 8.274, 8.108], [-1.599, 8.305, 8.107], [-0.007, 5.54, 8.123], [1.603, 2.751, 8.123], [-1.626, 2.748, 10.019], [-3.169, 5.506, 10.042], [-0.008, 0.033, 10.042], [-4.742, 8.249, 10.049], [-1.608, 8.344, 10.048], [-0.015, 5.581, 10.07], [1.634, 2.725, 10.07], [-0.006, 3.682, 10.596], [-3.219, 9.264, 10.712], [-1.635, 6.512, 10.705], [-4.751, 6.394, 10.712], [-6.341, 9.141, 10.707], [-3.177, 3.672, 10.734], [3.182, 3.704, 10.734], [-0.014, 3.676, 12.458], [-1.862, 6.87, 12.62], [-6.147, 8.763, 12.624], [-3.409, 9.55, 12.657], [-4.601, 6.089, 12.659], [-3.134, 3.574, 12.708], [3.116, 3.796, 12.708], [-1.612, 9.207, 14.294], [-4.0, 7.822, 14.292], [1.209, 4.388, 14.341], [-1.237, 2.978, 14.344], [-0.194, 6.794, 14.366], [2.591, 1.971, 14.366], [-2.62, 5.393, 14.37], [0.162, 0.571, 14.372], [-0.716, 4.898, 16.228], [0.687, 2.468, 16.227], [-2.121, 7.332, 16.225], [-5.878, 8.315, 16.224], [-3.503, 9.721, 16.243], [-4.499, 5.925, 16.243], [-3.1, 3.502, 16.26], [3.067, 3.864, 16.26], [2.573, 1.949, 18.113], [1.172, 4.368, 18.121], [-0.222, 6.792, 18.116], [-1.61, 9.206, 18.115], [0.191, 0.574, 18.114], [-1.203, 2.997, 18.12], [-2.604, 5.417, 18.114], [-4.001, 7.824, 18.114], [3.078, 3.851, 20.013], [-3.107, 3.515, 20.012], [-4.5, 5.928, 20.017], [-5.894, 8.342, 20.016], [0.685, 2.47, 20.012], [-0.716, 4.894, 20.012], [-2.108, 7.307, 20.016], [-3.502, 9.722, 20.017], [-1.213, 2.99, 21.9], [-2.608, 5.407, 21.899], [-4.002, 7.824, 21.899], [2.575, 1.957, 21.904], [1.18, 4.375, 21.908], [-0.216, 6.79, 21.92], [-1.61, 9.203, 21.92], [0.184, 0.574, 21.913]]}}, {"contact_face": "(111)", "contact_strains_percent": [1.6, 1.6], "area_angstrom2": 26.4, "formula": "Ga26Ir24N24", "electron_barrier_eV": 2.08, "hole_barrier_eV": 1.08, "interface_energy_J_per_m2": 1.68, "rough_electron_barrier_at_the_opposite_face_eV": 1.7, "k_mesh": [6, 6, 1], "largest_force_eV_per_angstrom": 0.048, "relaxation_settled": true, "thickest_mixed_layer_angstrom": 0.0, "contact_atoms": 24, "contact_atoms_over_3.6_angstrom_from_the_semiconductors": 17, "structure_from_the_learned_potential": {"lattice_angstrom": [[4.783, 2.761, 0.0], [-4.783, 2.761, 0.0], [2.422, -0.467, 36.042]], "species": ["Ir", "Ir", "Ir", "Ir", "Ir", "Ir", "Ir", "Ir", "Ga", "Ga", "Ga", "N", "N", "N", "Ga", "Ga", "Ga", "N", "N", "N", "Ga", "Ga", "Ga", "N", "N", "N", "Ga", "Ga", "Ga", "N", "N", "N", "Ga", "Ga", "Ga", "N", "N", "N", "Ga", "Ga", "Ga", "N", "N", "N", "Ga", "Ga", "Ga", "N", "N", "N", "Ga", "Ga", "Ga", "N", "N", "N", "Ga", "Ga", "Ir", "Ir", "Ir", "Ir", "Ir", "Ir", "Ir", "Ir", "Ir", "Ir", "Ir", "Ir", "Ir", "Ir", "Ir", "Ir"], "cartesian_positions_angstrom": [[-0.03, 1.858, -15.36], [-2.407, 3.236, -15.349], [-0.035, 4.635, -15.349], [2.35, 3.228, -15.347], [-1.621, 1.897, -13.188], [0.733, 0.458, -13.188], [0.799, 3.218, -13.186], [3.157, 1.859, -13.143], [1.606, 2.753, -10.745], [4.774, 2.753, -10.742], [-1.594, 2.769, -10.742], [-0.003, 3.681, -10.053], [1.599, 0.92, -10.051], [3.188, 3.673, -10.05], [0.002, 3.679, -8.099], [1.593, 0.918, -8.099], [-1.595, 0.919, -8.098], [-1.594, 2.76, -7.462], [-0.002, -0.003, -7.461], [1.594, 2.758, -7.461], [-1.594, 2.761, -5.51], [0.0, -0.001, -5.51], [1.595, 2.76, -5.509], [-3.189, 3.68, -4.87], [3.188, 3.681, -4.87], [0.0, 3.681, -4.87], [-3.188, 3.682, -2.917], [3.188, 3.682, -2.917], [0.0, 3.682, -2.917], [-1.594, 2.761, -2.277], [0.0, 0.0, -2.277], [1.594, 2.761, -2.277], [-1.594, 2.761, -0.32], [0.0, 0.0, -0.32], [1.594, 2.761, -0.32], [-3.188, 3.682, 0.32], [3.188, 3.682, 0.32], [0.0, 3.682, 0.32], [-3.188, 3.682, 2.277], [3.188, 3.682, 2.277], [0.0, 3.682, 2.277], [-1.594, 2.761, 2.917], [0.0, 0.0, 2.917], [1.594, 2.761, 2.917], [-1.593, 2.764, 4.87], [0.001, 0.003, 4.869], [1.595, 2.764, 4.879], [-3.188, 3.674, 5.504], [3.196, 3.688, 5.504], [-0.008, 3.69, 5.504], [3.135, 3.652, 7.462], [0.055, 3.655, 7.462], [1.593, 0.986, 7.463], [1.594, 2.764, 8.082], [-1.594, 2.764, 8.079], [-4.783, 2.764, 8.087], [-1.594, 2.764, 9.95], [-0.0, 0.006, 9.962], [-0.798, 1.393, 11.87], [-0.801, 4.146, 11.871], [-3.183, 2.768, 11.87], [1.594, 2.769, 11.921], [0.01, 2.77, 14.08], [2.387, 1.396, 14.081], [-2.394, 1.382, 14.081], [0.0, 0.008, 14.111], [-1.591, 2.772, 16.25], [0.795, 1.387, 16.289], [0.797, 4.152, 16.287], [3.187, 2.773, 16.289], [-3.204, 2.78, 18.507], [-0.798, 1.391, 18.525], [-0.798, 4.136, 18.504], [1.607, 2.78, 18.505]]}, "structure_relaxed_in_r2scan": {"lattice_angstrom": [[4.783, 2.761, 0.0], [-4.783, 2.761, 0.0], [2.41, -0.466, 36.019]], "species": ["Ir", "Ir", "Ir", "Ir", "Ir", "Ir", "Ir", "Ir", "Ga", "Ga", "Ga", "N", "N", "N", "Ga", "Ga", "Ga", "N", "N", "N", "Ga", "Ga", "Ga", "N", "N", "N", "Ga", "Ga", "Ga", "N", "N", "N", "Ga", "Ga", "Ga", "N", "N", "N", "Ga", "Ga", "Ga", "N", "N", "N", "Ga", "Ga", "Ga", "N", "N", "N", "Ga", "Ga", "Ga", "N", "N", "N", "Ga", "Ga", "Ir", "Ir", "Ir", "Ir", "Ir", "Ir", "Ir", "Ir", "Ir", "Ir", "Ir", "Ir", "Ir", "Ir", "Ir", "Ir"], "cartesian_positions_angstrom": [[-0.03, 1.856, -15.35], [-2.406, 3.232, -15.345], [-0.035, 4.634, -15.344], [2.336, 3.228, -15.33], [-1.624, 1.894, -13.174], [0.736, 0.461, -13.176], [0.796, 3.225, -13.166], [3.156, 1.852, -13.164], [1.604, 2.756, -10.742], [4.776, 2.759, -10.74], [-1.596, 2.766, -10.738], [-0.002, 3.683, -10.06], [1.597, 0.922, -10.055], [3.188, 3.676, -10.053], [0.001, 3.68, -8.099], [1.594, 0.92, -8.098], [-1.594, 0.919, -8.097], [-1.594, 2.76, -7.464], [0.0, -0.002, -7.464], [1.594, 2.76, -7.463], [-1.594, 2.761, -5.507], [-0.0, -0.001, -5.506], [1.594, 2.761, -5.506], [-3.189, 3.681, -4.873], [3.188, 3.682, -4.874], [0.0, 3.681, -4.873], [-3.188, 3.682, -2.917], [3.188, 3.682, -2.917], [0.0, 3.682, -2.917], [-1.594, 2.761, -2.277], [0.0, 0.0, -2.277], [1.594, 2.761, -2.277], [-1.594, 2.761, -0.32], [0.0, 0.0, -0.32], [1.594, 2.761, -0.32], [-3.188, 3.682, 0.32], [3.188, 3.682, 0.32], [0.0, 3.682, 0.32], [-3.188, 3.682, 2.277], [3.188, 3.682, 2.277], [0.0, 3.682, 2.277], [-1.594, 2.761, 2.917], [0.0, 0.0, 2.917], [1.594, 2.761, 2.917], [-1.594, 2.763, 4.87], [0.001, 0.002, 4.869], [1.595, 2.763, 4.875], [-3.188, 3.676, 5.506], [3.196, 3.687, 5.506], [-0.005, 3.688, 5.506], [3.136, 3.65, 7.463], [0.059, 3.655, 7.462], [1.594, 0.987, 7.462], [1.596, 2.764, 8.097], [-1.592, 2.764, 8.081], [-4.78, 2.764, 8.092], [-1.589, 2.767, 9.943], [0.002, 0.004, 9.96], [-0.8, 1.393, 11.882], [-0.794, 4.139, 11.883], [-3.171, 2.772, 11.878], [1.597, 2.768, 11.941], [0.011, 2.766, 14.087], [2.388, 1.401, 14.087], [-2.396, 1.381, 14.089], [-0.0, 0.006, 14.089], [-1.595, 2.773, 16.26], [0.797, 1.388, 16.288], [0.797, 4.155, 16.288], [3.192, 2.772, 16.287], [-3.223, 2.775, 18.487], [-0.806, 1.387, 18.491], [-0.806, 4.139, 18.484], [1.598, 2.774, 18.483]]}}, {"contact_face": "(100)", "contact_strains_percent": [1.6, -2.3], "area_angstrom2": 44.0, "formula": "Ga50Ir42N45", "electron_barrier_eV": -0.14, "hole_barrier_eV": 3.29, "interface_energy_J_per_m2": 1.31, "rough_electron_barrier_at_the_opposite_face_eV": 2.14, "k_mesh": [6, 4, 1], "largest_force_eV_per_angstrom": 0.075, "relaxation_settled": true, "thickest_mixed_layer_angstrom": 0.0, "contact_atoms": 42, "contact_atoms_over_3.6_angstrom_from_the_semiconductors": 30, "structure_from_the_learned_potential": {"lattice_angstrom": [[4.783, 2.761, 0.0], [-6.377, 5.523, 0.0], [-0.246, 1.117, 39.109]], "species": ["Ir", "Ir", "Ir", "Ir", "Ir", "Ir", "Ir", "Ir", "Ir", "Ir", "Ir", "Ir", "Ga", "Ga", "Ga", "Ga", "Ga", "N", "N", "N", "N", "N", "Ga", "Ga", "Ga", "Ga", "Ga", "N", "N", "N", "N", "N", "Ga", "Ga", "Ga", "Ga", "Ga", "N", "N", "N", "N", "N", "Ga", "Ga", "Ga", "Ga", "Ga", "N", "N", "N", "N", "N", "Ga", "Ga", "Ga", "Ga", "Ga", "N", "N", "N", "N", "N", "Ga", "Ga", "Ga", "Ga", "Ga", "N", "N", "N", "N", "N", "Ga", "Ga", "Ga", "Ga", "Ga", "N", "N", "N", "N", "N", "Ga", "Ga", "Ga", "Ga", "Ga", "N", "N", "N", "N", "N", "Ga", "Ga", "Ga", "Ga", "Ga", "N", "N", "N", "N", "N", "Ga", "Ga", "Ga", "Ga", "Ga", "Ir", "Ir", "Ir", "Ir", "Ir", "Ir", "Ir", "Ir", "Ir", "Ir", "Ir", "Ir", "Ir", "Ir", "Ir", "Ir", "Ir", "Ir", "Ir", "Ir", "Ir", "Ir", "Ir", "Ir", "Ir", "Ir", "Ir", "Ir", "Ir", "Ir"], "cartesian_positions_angstrom": [[-2.539, 7.414, -15.031], [2.495, 4.182, -15.029], [-1.21, 5.115, -15.029], [0.103, 2.806, -15.028], [-4.964, 6.015, -15.026], [-3.636, 3.712, -15.025], [-3.087, 5.563, -13.23], [-1.756, 3.257, -13.214], [1.959, 2.345, -13.212], [-0.424, 0.957, -13.176], [0.633, 4.65, -13.171], [-0.686, 6.95, -13.146], [0.007, 5.529, -10.775], [-6.363, 5.518, -10.775], [1.596, 2.763, -10.733], [-1.589, 2.756, -10.732], [-3.19, 5.518, -10.716], [-1.585, 6.444, -10.057], [3.194, 3.681, -10.05], [0.006, 3.68, -10.05], [-3.191, 3.676, -10.043], [1.592, 0.915, -10.043], [-1.591, 6.442, -8.104], [3.19, 3.678, -8.102], [1.592, 0.916, -8.101], [-3.191, 3.676, -8.1], [0.001, 3.68, -8.102], [-3.187, 5.52, -7.461], [-1.594, 2.758, -7.46], [1.594, 2.757, -7.46], [4.78, 2.756, -7.458], [-0.003, 5.518, -7.458], [-3.188, 5.522, -5.511], [-1.594, 2.76, -5.51], [0.0, 5.522, -5.508], [0.0, -0.001, -5.509], [1.594, 2.761, -5.51], [-4.783, 6.442, -4.869], [-3.188, 3.681, -4.869], [-1.595, 6.441, -4.868], [3.188, 3.68, -4.868], [-0.001, 3.68, -4.868], [-4.783, 6.443, -2.917], [-3.188, 3.682, -2.917], [-1.594, 6.443, -2.917], [3.188, 3.682, -2.917], [0.0, 3.682, -2.917], [-3.188, 5.522, -2.277], [-1.594, 2.761, -2.277], [0.0, 5.522, -2.277], [0.0, 0.0, -2.277], [1.594, 2.761, -2.277], [-3.188, 5.522, -0.32], [-1.594, 2.761, -0.32], [0.0, 5.522, -0.32], [0.0, 0.0, -0.32], [1.594, 2.761, -0.32], [-4.783, 6.443, 0.32], [-3.188, 3.682, 0.32], [-1.594, 6.443, 0.32], [3.188, 3.682, 0.32], [0.0, 3.682, 0.32], [-4.783, 6.443, 2.277], [-3.188, 3.682, 2.277], [-1.594, 6.443, 2.277], [3.188, 3.682, 2.277], [0.0, 3.682, 2.277], [-3.188, 5.522, 2.917], [-1.594, 2.761, 2.917], [0.0, 5.522, 2.917], [0.0, 0.0, 2.917], [1.594, 2.761, 2.917], [-3.188, 5.524, 4.86], [-1.595, 2.764, 4.86], [0.002, 5.526, 4.861], [0.001, 0.004, 4.859], [1.596, 2.764, 4.859], [-4.783, 6.446, 5.516], [-3.187, 3.685, 5.523], [-1.595, 6.446, 5.51], [3.189, 3.684, 5.516], [0.0, 3.683, 5.51], [-1.598, 6.447, 7.441], [-0.002, 3.682, 7.442], [3.192, 3.683, 7.452], [1.593, 0.929, 7.452], [-3.184, 3.688, 7.464], [-0.007, 5.523, 8.094], [1.591, 2.773, 8.114], [-6.372, 5.52, 8.114], [-1.587, 2.757, 8.123], [-3.192, 5.537, 8.122], [-0.023, 5.515, 10.01], [-6.357, 5.508, 10.041], [1.587, 2.796, 10.041], [-1.562, 2.739, 10.054], [-3.197, 5.57, 10.053], [-3.193, 3.684, 10.62], [1.569, 0.967, 10.724], [3.211, 3.645, 10.727], [-1.583, 6.433, 10.74], [-0.008, 3.706, 10.74], [-3.201, 3.684, 12.476], [1.398, 1.228, 12.643], [3.35, 3.368, 12.647], [-1.528, 6.331, 12.689], [-0.072, 3.809, 12.69], [-1.97, 4.398, 14.369], [0.363, 5.745, 14.381], [-3.315, 6.699, 14.434], [-0.65, 2.083, 14.436], [-5.734, 5.294, 14.451], [1.706, 3.452, 14.453], [-3.858, 4.84, 16.294], [-2.531, 2.541, 16.295], [1.182, 1.628, 16.343], [3.585, 2.989, 16.345], [-1.464, 6.206, 16.349], [-0.152, 3.931, 16.35], [-2.011, 4.375, 18.267], [-3.334, 6.677, 18.267], [1.722, 3.464, 18.266], [0.399, 5.766, 18.263], [-5.715, 5.302, 18.264], [-0.679, 2.078, 18.265], [-1.471, 6.219, 20.204], [3.577, 2.997, 20.196], [-2.533, 2.541, 20.201], [-3.86, 4.842, 20.2], [1.187, 1.622, 20.196], [-0.142, 3.923, 20.204], [-5.722, 5.302, 22.113], [-0.674, 2.081, 22.124], [-2.005, 4.382, 22.152], [-3.334, 6.68, 22.162], [1.718, 3.457, 22.147], [0.39, 5.761, 22.126]]}, "structure_relaxed_in_r2scan": {"lattice_angstrom": [[4.783, 2.761, 0.0], [-6.377, 5.523, 0.0], [-0.243, 1.11, 39.089]], "species": ["Ir", "Ir", "Ir", "Ir", "Ir", "Ir", "Ir", "Ir", "Ir", "Ir", "Ir", "Ir", "Ga", "Ga", "Ga", "Ga", "Ga", "N", "N", "N", "N", "N", "Ga", "Ga", "Ga", "Ga", "Ga", "N", "N", "N", "N", "N", "Ga", "Ga", "Ga", "Ga", "Ga", "N", "N", "N", "N", "N", "Ga", "Ga", "Ga", "Ga", "Ga", "N", "N", "N", "N", "N", "Ga", "Ga", "Ga", "Ga", "Ga", "N", "N", "N", "N", "N", "Ga", "Ga", "Ga", "Ga", "Ga", "N", "N", "N", "N", "N", "Ga", "Ga", "Ga", "Ga", "Ga", "N", "N", "N", "N", "N", "Ga", "Ga", "Ga", "Ga", "Ga", "N", "N", "N", "N", "N", "Ga", "Ga", "Ga", "Ga", "Ga", "N", "N", "N", "N", "N", "Ga", "Ga", "Ga", "Ga", "Ga", "Ir", "Ir", "Ir", "Ir", "Ir", "Ir", "Ir", "Ir", "Ir", "Ir", "Ir", "Ir", "Ir", "Ir", "Ir", "Ir", "Ir", "Ir", "Ir", "Ir", "Ir", "Ir", "Ir", "Ir", "Ir", "Ir", "Ir", "Ir", "Ir", "Ir"], "cartesian_positions_angstrom": [[-2.543, 7.418, -15.026], [2.492, 4.186, -15.026], [-1.213, 5.117, -15.025], [0.1, 2.81, -15.025], [-4.965, 6.021, -15.025], [-3.635, 3.717, -15.025], [-3.09, 5.565, -13.223], [-1.759, 3.262, -13.208], [1.958, 2.349, -13.209], [-0.422, 0.964, -13.182], [0.634, 4.657, -13.18], [-0.688, 6.955, -13.165], [0.01, 5.524, -10.768], [-6.368, 5.527, -10.766], [1.594, 2.756, -10.728], [-1.597, 2.762, -10.726], [-3.197, 5.516, -10.712], [-1.592, 6.443, -10.066], [3.186, 3.681, -10.053], [0.0, 3.679, -10.051], [-3.198, 3.678, -10.038], [1.588, 0.913, -10.038], [-1.591, 6.444, -8.11], [3.19, 3.679, -8.105], [1.591, 0.918, -8.099], [-3.192, 3.678, -8.099], [0.0, 3.683, -8.104], [-3.186, 5.523, -7.455], [-1.594, 2.759, -7.454], [1.594, 2.761, -7.453], [4.781, 2.758, -7.452], [-0.003, 5.521, -7.451], [-3.187, 5.522, -5.511], [-1.594, 2.76, -5.51], [-0.001, 5.522, -5.509], [-0.001, -0.002, -5.509], [1.594, 2.761, -5.51], [-4.783, 6.442, -4.861], [-3.189, 3.681, -4.861], [-1.595, 6.442, -4.858], [3.188, 3.681, -4.86], [-0.0, 3.681, -4.86], [-4.783, 6.443, -2.917], [-3.188, 3.682, -2.917], [-1.594, 6.443, -2.917], [3.188, 3.682, -2.917], [0.0, 3.682, -2.917], [-3.188, 5.522, -2.277], [-1.594, 2.761, -2.277], [0.0, 5.522, -2.277], [0.0, 0.0, -2.277], [1.594, 2.761, -2.277], [-3.188, 5.522, -0.32], [-1.594, 2.761, -0.32], [0.0, 5.522, -0.32], [0.0, 0.0, -0.32], [1.594, 2.761, -0.32], [-4.783, 6.443, 0.32], [-3.188, 3.682, 0.32], [-1.594, 6.443, 0.32], [3.188, 3.682, 0.32], [0.0, 3.682, 0.32], [-4.783, 6.443, 2.277], [-3.188, 3.682, 2.277], [-1.594, 6.443, 2.277], [3.188, 3.682, 2.277], [0.0, 3.682, 2.277], [-3.188, 5.522, 2.917], [-1.594, 2.761, 2.917], [0.0, 5.522, 2.917], [0.0, 0.0, 2.917], [1.594, 2.761, 2.917], [-3.189, 5.523, 4.859], [-1.596, 2.763, 4.859], [0.002, 5.526, 4.861], [0.0, 0.003, 4.858], [1.595, 2.763, 4.858], [-4.783, 6.446, 5.515], [-3.186, 3.685, 5.524], [-1.596, 6.445, 5.509], [3.189, 3.683, 5.515], [-0.001, 3.682, 5.509], [-1.599, 6.447, 7.445], [-0.002, 3.682, 7.445], [3.192, 3.683, 7.456], [1.594, 0.929, 7.456], [-3.184, 3.688, 7.47], [-0.006, 5.523, 8.088], [1.592, 2.774, 8.108], [-6.37, 5.52, 8.108], [-1.587, 2.756, 8.121], [-3.192, 5.537, 8.121], [-0.024, 5.515, 10.016], [-6.356, 5.51, 10.049], [1.589, 2.794, 10.048], [-1.562, 2.739, 10.067], [-3.196, 5.57, 10.067], [-3.194, 3.684, 10.613], [1.568, 0.969, 10.717], [3.212, 3.644, 10.718], [-1.58, 6.434, 10.727], [-0.006, 3.708, 10.727], [-3.197, 3.683, 12.484], [1.393, 1.249, 12.652], [3.363, 3.354, 12.654], [-1.527, 6.323, 12.697], [-0.075, 3.814, 12.697], [-1.972, 4.393, 14.374], [0.359, 5.742, 14.372], [-3.316, 6.689, 14.415], [-0.657, 2.084, 14.412], [-5.736, 5.29, 14.418], [1.703, 3.449, 14.42], [-3.862, 4.843, 16.301], [-2.53, 2.532, 16.3], [1.184, 1.626, 16.326], [3.583, 2.989, 16.326], [-1.469, 6.21, 16.337], [-0.147, 3.924, 16.337], [-2.009, 4.373, 18.238], [-3.332, 6.674, 18.242], [1.721, 3.462, 18.241], [0.396, 5.763, 18.237], [-5.718, 5.298, 18.241], [-0.679, 2.076, 18.24], [-1.47, 6.218, 20.18], [3.578, 2.999, 20.176], [-2.533, 2.54, 20.179], [-3.86, 4.837, 20.179], [1.187, 1.617, 20.175], [-0.141, 3.919, 20.18], [-5.724, 5.298, 22.088], [-0.674, 2.078, 22.094], [-2.002, 4.382, 22.108], [-3.333, 6.678, 22.113], [1.718, 3.452, 22.105], [0.391, 5.757, 22.092]]}}], "notes_on_the_results": {"notes": ["at electron barriers under 0.29 eV the Fermi level is inside r²SCAN's own conduction band, whose electrons may hold the barrier up", "the search could add or remove atoms at the chemical potentials given, as if from a reservoir, and the interface energy includes what that gained; had the two crystals been their only source, with pure elements left over, the same cells would give 1.95 J/m², or less if those elements reacted in turn"]}, "run_times": ["structure search with the learned potential PET-MAD, 5 runs (74 to 189 atoms): 339 to 616 s each on 16 vCPUs (Intel Xeon).", "r²SCAN relaxation in our DFT code, 3 runs (74 to 189 atoms): 70 to 583 s each on 16 vCPUs (AMD EPYC).", "r²SCAN single point in our DFT code (189 atoms): 1,772 s on 16 vCPUs (AMD EPYC).", "r²SCAN single point in our DFT code, 2 runs (74 to 137 atoms): 75 to 221 s each on 16 vCPUs (AMD EPYC)."]}